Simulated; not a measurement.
{"formula": "BiPdF6", "space_group": "Fm-3m", "property": "orbital make-up of the electronic states", "method": {"name": "r²SCAN, with Löwdin's projections of the states", "program": "our DFT code", "known_error": "In our tests on 61 crystals, our DFT code and VASP agreed within 0.05 eV on a centre and 1 point on a share nine times in ten, but another choice of orbitals often changes a share by 10 to 60% of itself, and typically moves a centre by 0.1 eV, or by 0.3 for an early metal's d and 0.7 for a metal's p."}, "notes": ["Our DFT code projects the states on free atoms' orbitals, made orthogonal by Löwdin's method, and our own script averages over energy, so counts and shares are approximate.", "A shell's centre is the mean energy of the middle 80% of its filled states, over all its element's atoms, and its marks are the means around their 10% and 90% points. Its count includes its share of the bonds, so a formally empty shell has one too.", "What a shell has below the lowest energy that is counted, as in the 2s bands of N, O and F, is left out, so its count can be short.", "Energies are from the Fermi level, and states are counted down to −12 eV, or −17 for Bi 6s. A shell may have gaps between its marks, so its centre is a mean and needn't be a level. Weight in a distant band can pull a mark far out, and the centre too.", "Densities of states are of both spins, and are converged to about 5%, except beside narrow peaks and in dips. Those at the Fermi level are averaged over about 0.1 eV, so beside a steep edge they take in its tail.", "The rest of the states lies in shells that aren't named, such as most elements' outer s, or in no orbital, as between the atoms. Most metals' empty p shells aren't projected on, so their neighbours' counts and shares take in part of that weight.", "These states are calculated without spin–orbit coupling, which would split Bi 6p.", "The remaining notes are on the crystal's structure and ground state.", "Without a U, r²SCAN can turn an insulating oxide or halide with moments into a metal.", "r²SCAN can give a metal moments that are too large, or that the real one lacks, and can choose the wrong order."], "caution": "The crystal's structure or ground state is in some doubt; see the notes after the results.", "structure": {"cell": {"a": 8.494}, "sites": [["Bi", "4a", 0, 0, 0], ["Pd", "4b", 0.5, 0.5, 0.5], ["F", "24e", 0.2604, 0, 0]], "relaxed_in": "r²SCAN", "starting_structure": "a calculated one from the Alexandria database"}, "values": {"filled_shells": {"Bi 6s": {"electrons_per_atom": 1.7, "centre_eV": -8.37, "lower_mark_eV": -10.6, "upper_mark_eV": -2.2}, "Bi 6p": {"electrons_per_atom": 0.9, "centre_eV": -5.76, "lower_mark_eV": -7.0, "upper_mark_eV": -2.4}, "Pd 4d": {"electrons_per_atom": 7.9, "centre_eV": -2.96, "lower_mark_eV": -6.2, "upper_mark_eV": -1.1}, "F 2p": {"electrons_per_atom": 5.6, "centre_eV": -4.2, "lower_mark_eV": -6.4, "upper_mark_eV": -2.6}}, "states_at_the_fermi_level_per_eV_per_atom": 0.21, "mean_states_per_eV_per_atom_in_ranges_from_the_fermi_level": {"−1.5 to 0 eV": 0.31, "−0.3 to 0 eV": 0.23, "0 to 0.3 eV": 0.18, "0 to 1.5 eV": 0.19}, "shares_at_the_fermi_level_percent": {"Pd 4d": 53, "F 2p": 37, "Bi 6p": 3, "Bi 6s": 2, "the rest": 6}, "states_at_the_fermi_level_per_eV_per_atom_of_its_element": {"Bi 6s": 0.033, "Bi 6p": 0.046, "Pd 4d": 0.89, "F 2p": 0.1}}, "ground_state": {"method": "r²SCAN", "program": "our DFT code", "energy_above_hull_meV_per_atom": 95, "magnetic_order": "ferromagnetic"}, "notes_on_the_results": {"notes": ["Within 1.5 eV of the Fermi level the density of states, per eV and atom and averaged over about 0.1 eV, is highest (1.55) at −1.45 eV. It stays above half of that from −1.83 to −1.27 eV, which reaches beyond those 1.5 eV. Unaveraged, it is under 0.002, as in a gap or a very light band, from about −1.28 to −0.68 eV.", "The remaining notes are on the crystal's structure and ground state.", "A distortion to a lower symmetry strains the crystal by up to 0.4% and shifts atoms by up to 0.02 Å, which is averaged out in the structure that is given."]}, "run_times": {"this_property": ["Our DFT code, r²SCAN single point with density of states (8 atoms, 8×8×8 k-mesh, 16×16×16 k-mesh for the density of states, spin-polarised): 34 s on 16 vCPUs (AMD EPYC)."]}}